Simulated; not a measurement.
{"formula": "YBi(PO4)2", "space_group": "I-4m2", "property": "point defect", "of": {"defect": "Sn on Bi's site"}, "method": {"name": "DD-RSH-CAM supercell at one k-point, with the atoms held where r²SCAN left them after a search in PBEsol, and corrected for its size", "program": "VASP 6.6.1, with our DFT code for the band gap and the permittivities, and pydefect 0.10.1 for the correction", "known_error": "Seventeen donors' levels were 0.19 eV from measured ones on average, but the six deeper than 0.1 eV were 0.4 off and the worst 1.7."}, "notes": ["Charges from +1 to −1 were calculated, in a supercell of 72 atoms whose images lie 9.9 Å apart. There, at one mean-value k-point, away from Γ, VASP relaxed nine defect structures with PBEsol, and then, with r²SCAN, the best at each charge that the defect held. A relaxation stops, often at its first step in the second functional, once it is predicted to gain under 4 meV more in the first or 8 meV in the second, and that gain is counted. One that runs out of steps may have up to 50 meV left. The size correction (after Kumagai and Oba) uses a static permittivity of 13.4 to 16.6 by axis.", "Only the nearest neighbours are listed, so longer bonds may be left out.", "In our tests on nine oxides of Zn, Cd or main-group metals, DD-RSH-CAM's gap was always wider than the measured one, by 0.7 eV on average. So this gap may be too wide, and levels may lie nearer one edge or both than is given.", "The remaining notes are on the crystal's structure and ground state.", "With spin–orbit coupling a gap in r²SCAN is usually too narrow, so it needn't be nearer the real one than the gap without."], "values": {"host_band_gap_eV": 7.66, "stable_charges": [1, -1], "transition_levels": [{"charges": "+1/-1", "above_valence_band_eV": 3.51, "below_conduction_band_eV": 4.15}]}, "structure": {"cell": {"a": 7.015, "c": 6.11}, "sites": [["Y", "2a", 0, 0, 0], ["Bi", "2c", 0, 0.5, 0.25], ["P", "2b", 0, 0, 0.5], ["P", "2d", 0, 0.5, 0.75], ["O", "8i", 0.1696, 0, 0.6606], ["O", "8i", 0.3247, 0, 0.0966]], "relaxed_in": "r²SCAN", "starting_structure": "a calculated one, made by putting other elements into a structure from the Materials Project or the Crystallography Open Database and relaxing it with the learned potential PET-OMat"}, "ground_state": {"method": "r²SCAN", "program": "our DFT code", "energy_above_hull_meV_per_atom": 22, "magnetic_order": "none"}, "notes_on_the_results": {"notes": ["VASP then ran DD-RSH-CAM on three of the defect's structures and on the perfect cell, with the atoms held. Those are the states that were stable in r²SCAN or might become so, and the hybrid hasn't tested any other charge. The valence-band top is the perfect cell's highest level, moved by r²SCAN's step from its k-point to the true top, and the gap of 7.7 eV is DD-RSH-CAM's by our DFT code. These values leave out spin–orbit coupling, which narrows the ground state's gap by 1.26 eV. DD-RSH-CAM's share of exact exchange falls from 100% at short range to 28% at long range, which is the inverse of the crystal's electronic permittivity, and is half way between at 0.3 Å.", "As the Fermi level rises through the gap, the defect's charge goes from +1 to −1. (+1/−1) lies 3.51 eV above the valence-band top and 4.15 eV below the conduction-band bottom. It takes more than one electron at once (negative U), and there the charge 0 lies 0.10 eV higher.", "Counting from the valence-band top, the study from r²SCAN's energies, in HSE06's gap of 6.2 eV, has (+1/−1) at 2.75 eV. That puts (+1/−1) 3.49 eV below HSE06's conduction-band bottom.", "At a charge of −1, it has 8 O at 2.44 to 2.54 Å, where Bi had 8 O at 2.38 to 2.45 Å. At a charge of +1, it has 8 O at 2.22 to 2.27 Å, where Bi had 8 O at 2.38 to 2.45 Å.", "The remaining notes are on the crystal's structure and ground state.", "Without spin–orbit coupling, a wide gap in r²SCAN of an oxide of Bi is typically within about 10% of the measured edge of absorption."]}, "run_times": {"this_property": ["Our DFT code, r²SCAN DFPT permittivity and Born charges with their ground state (12 atoms, 4×4×4 k-mesh, further k-points of its own for the field's response): 25 s on 4 vCPUs (AMD EPYC).", "Our DFT code, RPA@r²SCAN dielectric matrix at one q-point with its ground state (12 atoms, 4 k-points, 627 empty bands, 150 eV screening cutoff): 8 s on 16 vCPUs (AMD EPYC).", "Our DFT code, DD-RSH-CAM single point (12 atoms, 32 k-points): 19 s on 16 vCPUs (Intel Xeon).", "Our DFT code, DD-RSH-CAM's screened stand-in single point with band energies (12 atoms, 32 k-points, bands at 2 k-points): 32 s on 16 vCPUs (Intel Xeon).", "Our DFT code, r²SCAN single point (12 atoms, 4×4×4 k-mesh): 8 s on 4 vCPUs (AMD EPYC).", "Our DFT code, HSE06 single point with band energies (12 atoms, 32 k-points, bands at 2 k-points): 12 s on 16 vCPUs (AMD EPYC).", "Our DFT code, r²SCAN single point with band energies (12 atoms, 5×5×5 k-mesh, bands at 4 k-points): 9 s on 4 vCPUs (Intel Xeon).", "Our DFT code, r²SCAN DFPT Γ-point phonons, permittivity and Born charges with their ground state (12 atoms, 4×4×4 k-mesh, further k-points of its own for the field's response): 21 s on 16 vCPUs (AMD EPYC).", "pydefect, finite-size charge corrections, 10 runs: 2 s each on 4 vCPUs (AMD EPYC), summing to 20 s.", "Its runs, timed or not, include those on the perfect crystal, and the semilocal search for the defect's structures."]}}